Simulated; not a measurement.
{"formula": "Ba2CuSn2F14", "space_group": "C2/c", "property": "relaxed structure and formation energy", "method": {"name": "r²SCAN", "program": "dft", "known_error": "On oxides and halides in our tests, it missed measured formation enthalpies by 0.07 eV per atom and volumes by 1% on average. Its competing phases and elements may have used any of our builds. Put on one zero, their energies agreed within 0.13 meV per atom in nine of ten, but about one magnetic run in fifty ended in another state."}, "notes": ["The values with spin–orbit coupling rest on a further run, with no atom moved and the spins started along c. All the others leave it out.", "The hull is built from a list of measured and predicted phases of these elements, in the same method. Most of those were relaxed by a learned potential and then loosely by DFT, which in a few left the potential's cell as it was.", "In our tests the cohesive energies of 22 transition metals missed by 0.4 eV per atom on average, and a compound carries its elements' errors in proportion.", "A label such as F1 counts that element's sites, in the structure's order.", "The formation energy is relative to bcc Ba, fcc Cu, grey Sn and F₂ molecules.", "Our list of phases has no other structure of this formula, so none was compared.", "The relaxed crystal is itself among the listed phases, one from the Materials Project.", "r²SCAN can choose the wrong magnetic order, or give one to a crystal that really has none."], "caution": "Some of these results are doubtful; see the notes after them.", "structure": {"cell": {"a": 14.307, "b": 5.305, "c": 15.385, "beta": 91.82}, "sites": [["Ba", "8f", 0.1795, 0.4236, 0.1263], ["Cu", "4a", 0, 0, 0], ["Sn", "8f", 0.1203, 0.4743, 0.3728], ["F", "8f", 0.0071, 0.4294, 0.6566], ["F", "8f", 0.0569, 0.0795, 0.1031], ["F", "8f", 0.082, 0.3082, 0.4842], ["F", "8f", 0.1302, 0.1881, 0.2952], ["F", "8f", 0.1403, 0.2215, 0.9481], ["F", "8f", 0.1802, 0.3269, 0.7798], ["F", "8f", 0.2497, 0.104, 0.5854]], "relaxed_in": "r²SCAN", "before_relaxation": {"source": "a calculated one from the Materials Project", "space_group": "C2/c", "cell": {"a": 14.629, "b": 5.452, "c": 15.686, "beta": 92.41}, "sites": [["Ba", "8f", 0.1773, 0.4223, 0.1278], ["Cu", "4a", 0, 0, 0], ["Sn", "8f", 0.12, 0.4767, 0.3721], ["F", "8f", 0.0082, 0.4358, 0.6535], ["F", "8f", 0.0603, 0.0706, 0.102], ["F", "8f", 0.0858, 0.291, 0.4804], ["F", "8f", 0.125, 0.2096, 0.2881], ["F", "8f", 0.1405, 0.2442, 0.9541], ["F", "8f", 0.1762, 0.3104, 0.7816], ["F", "8f", 0.2499, 0.1158, 0.5878]]}}, "values": {"formation_energy_eV_per_atom": -3.062, "energy_above_hull_meV_per_atom": 65, "cohesive_energy_eV_per_atom": 4.47, "band_gap_eV": 2.13, "gap_is_direct": true, "least_direct_gap_eV": 2.13, "density_g_per_cm3": 4.79, "volume_Å3_per_atom": 15.36, "magnetic_order": "ferromagnetic", "kind_of_order_is_decided_in_this_method": false, "net_moment_μB_per_formula_unit": 1.0, "formation_energy_with_spin_orbit_eV_per_atom": -3.059, "band_gap_with_spin_orbit_eV": 2.11, "dimensions_of_bonding": 3, "is_polar": false, "nearest_neighbours_Å": {"Cu–F": 1.81, "Sn–F": 1.93, "Ba–F": 2.55}, "neighbours": {"Ba": "11 F at 2.55 to 3.26 Å [1 more F at 3.57 Å]", "Cu": "6 F (2 at 1.81, 2 at 2.03 and 2 at 2.48 Å, the nearest two 180° apart) [CuF₆ octahedron, uneven bonds, angles 80 to 100°]", "Sn": "6 F at 1.93 to 2.02 Å [SnF₆ octahedron, angles 82 to 102°]", "F1": "1 Sn at 1.93 Å and 1 Ba at 2.64 Å", "F2": "1 Cu at 1.81 Å and 1 Ba at 2.55 Å", "F3": "1 Sn at 2.02 Å, 1 Cu at 2.03 Å (Sn–F–Cu 129°) and 1 Ba at 2.93 Å", "F4 and F7": "1 Sn at 1.94 to 1.99 Å and 2 Ba at 2.78 to 3.26 Å", "F5": "1 Sn at 2.00 Å, 1 Cu at 2.48 Å (Sn–F–Cu 118°) and 2 Ba at 2.96 and 2.98 Å", "F6": "1 Sn at 1.99 Å and 2 Ba at 2.71 and 2.77 Å"}, "shortest_distances_of_other_pairs_Å": {"Cu–Sn": 3.65, "Ba–Sn": 3.73, "Ba–Cu": 3.89}, "lowest_mixture_of_other_formulas": [{"formula": "BaSnF6", "space_group": "R-3", "share_of_atoms": 0.842, "formation_energy_eV_per_atom": -3.37, "structure_is_from": "the Materials Project"}, {"formula": "CuF2", "space_group": "P2_1/c", "share_of_atoms": 0.158, "formation_energy_eV_per_atom": -1.833, "structure_is_from": "the Materials Project"}], "energy_above_that_mixture_meV_per_atom": 65}, "notes_on_the_results": {"notes": ["DFT reaches this structure both by itself and after a learned potential has taken the relaxation's first steps. No distortion of lower symmetry was looked for, except any that an order of spins or orbitals brings, so the crystal may be unstable against one.", "The lowest orders that were compared lie within 1 meV per magnetic atom of each other, so in this method the crystal would order only below about 10 K, if at all, unless other pairs of spins couple more strongly.", "Through its 11 F, Ba shares a face with 1 Sn, edges with 3 Ba, 1 Cu and 3 Sn, and corners with 2 Ba, 2 Cu and 1 Sn. Through its 6 F, Cu shares edges with 2 Ba, and corners with 4 Ba and 4 Sn. Through its 6 F, Sn shares a face with 1 Ba, edges with 3 Ba, and corners with 1 Ba and 2 Cu.", "The magnetic order is undecided, since the lowest states are too close to rank with confidence.", "The band gap is direct, at the zone-boundary point k = (1, 0, 0). Both edges of the gap belong to the minority spin. Here k is in the reciprocal axes of the conventional cell.", "Without a U, the gap in r²SCAN of a compound with moments on an open d shell can be several times too narrow."]}, "run_times": {"relaxation_and_ground_state": ["The learned potential PET-MAD, first guess at the structure, which DFT may not use (38 atoms): 12 s on 4 vCPUs (Intel Xeon).", "r²SCAN single point, 16 runs (spin-polarised): from 9 s (38 atoms, 12 k-points, light settings) to 63 s (38 atoms, 80 k-points) on 16 vCPUs (AMD EPYC), summing to 6.8 min.", "r²SCAN single point (38 atoms, 12 k-points, light settings): 15 s on 4 vCPUs (AMD EPYC).", "r²SCAN relaxation, 2 runs (38 atoms, spin-polarised): 25 s (12 k-points, 8 steps) and 32 s (24 k-points, 7 steps) on 16 vCPUs (AMD EPYC).", "r²SCAN single point with band energies, 3 runs (38 atoms, spin-polarised): from 20 s (12 k-points, bands at 10 k-points) to 68 s (80 k-points, bands at 35 k-points) on 16 vCPUs (AMD EPYC), summing to 2.2 min.", "r²SCAN+SOC single point with band energies (38 atoms, 12 k-points, bands at 10 k-points): 51 s on 16 vCPUs (AMD EPYC).", "Together these used 2.9 vCPU-hours."]}}